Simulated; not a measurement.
{"formula": "ZnC4N2H4I2", "space_group": "P2_1/m", "property": "effective masses", "method": {"name": "r²SCAN+rVV10 without spin–orbit coupling or phonons, as the bare bands' conductivity masses, averaged over each edge's carriers at 300 K", "program": "The DFT code and BoltzTraP2 26.3.1"}, "notes": ["A carrier's mass is the harmonic mean over directions.", "The distance to the next band is the least at one k-point, among the states within 0.1 eV of the edge.", "Spin–orbit coupling on its heavy atoms can change the masses markedly.", "Values are capped at 50 mₑ. A heavier mass is only rough, and the interpolation's noise can make it far too light.", "Coordinates of k are in the reciprocal axes of the conventional cell.", "The remaining notes are on the crystal's structure and ground state.", "The gap in r²SCAN+rVV10 is typically 20 to 30% too narrow, by our tests.", "With spin–orbit coupling a gap in r²SCAN+rVV10 is usually too narrow, so it needn't be nearer the real one than the gap without."], "caution": "Some of these results are doubtful; see the notes after them.", "values": {"electron_mass_mₑ": 3.5, "electron_masses_by_direction_mₑ": {"along b": 1.8, "at 10° from [101]": 4.4, "along [10−1]": 15}, "electron_density_of_states_mass_mₑ": 4.0, "effective_density_of_conduction_states_at_300_K_per_cm3": 2e+20, "conduction_bottom_at": "zone-boundary point k = (0.5, 0, −0.5)", "distance_to_the_next_conduction_band_eV": 0.2, "hole_mass_mₑ": 2.4, "hole_masses_by_direction_mₑ": {"at 19° from the normal to the ab plane": 1.0, "at 19° from a": 4.0, "along b": "over 50"}, "hole_density_of_states_mass_mₑ": 6.0, "effective_density_of_valence_states_at_300_K_per_cm3": 3.6e+20, "valence_top_at": "zone-boundary point k = (0.5, 0, −0.5)", "distance_to_the_next_valence_band_eV": 0.0}, "structure": {"cell": {"a": 6.286, "b": 9.762, "c": 7.397, "beta": 110.07}, "sites": [["Zn", "2e", 0.1392, 0.25, 0.0526], ["C", "4f", 0.3063, 0.029, 0.8572], ["C", "4f", 0.4577, 0.566, 0.8325], ["N", "4f", 0.3498, 0.0947, 0.0244], ["H", "4f", 0.1493, 0.0528, 0.7424], ["H", "4f", 0.4248, 0.618, 0.696], ["I", "2e", 0.1324, 0.25, 0.3921], ["I", "2e", 0.7722, 0.25, 0.7707]], "relaxed_in": "r²SCAN+rVV10", "starting_structure": "a measured one from the Crystallography Open Database"}, "ground_state": {"method": "r²SCAN+rVV10", "program": "dft", "energy_above_hull_meV_per_atom": 201, "magnetic_order": "none"}, "notes_on_the_results": {"notes": ["Holes, whose edge lies at the zone-boundary point k = (0.5, 0, −0.5): 1.01 mₑ at 19° from the normal to the ab plane, 4.01 at 19° from a and 86 along b, with a harmonic mean of 2.41. Their density-of-states mass, with all bands and valleys, is 5.95 mₑ. At the edge's own wavevector, the next band lies 0.01 eV lower. Among the states within 0.1 eV of the edge, that vertical distance falls to zero."], "on_the_method": {"known_error": "We have no test on bands as narrow as its electrons', whose masses depend strongly on the functional, and whose real carriers often hop as small polarons, while in our tests the holes' masses of nine semiconductors were 13% off HSE06's."}}, "run_times": {"this_property": ["r²SCAN+rVV10 single point with band energies, 5 runs (26 atoms, 24 k-points): from 12 s (bands at 50 k-points) to 40 s (bands at 320 k-points) on 16 vCPUs (AMD EPYC), summing to 2.2 min.", "r²SCAN+rVV10 single point with band energies (26 atoms, 24 k-points, bands at 1 k-point): 13 s on 4 vCPUs (AMD EPYC).", "BoltzTraP2, band interpolation and Boltzmann transport (26 atoms, 8 bands, 555 irreducible k-points): 6 s on 4 vCPUs (AMD EPYC).", "Together these used 36 vCPU-minutes."]}}